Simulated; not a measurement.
{"formula": "La6Ge2PS3", "space_group": "C2/m", "property": "electric field gradients and quadrupole couplings", "method": {"name": "r²SCAN+rVV10", "program": "dft", "known_error": "In our tests on 74 crystals, 83 quadrupole couplings of various elements lay typically 10% from the measured ones, and within 25% four times in five, though small ones can be far off."}, "notes": ["The gradients are for atoms at rest. Vzz is the tensor's principal value of largest size. A coupling is the size of eQVzz/h, for the isotope's tabulated quadrupole moment Q (Stone, IAEA, INDC(NDS)-0833, 2021). A site's number counts its element's sites in the structure's order."], "caution": "Some of these results are doubtful; see the notes after them.", "values": {"sites": {"La1": {"Vzz_1e21_V_per_m2": 3.22, "asymmetry": 0.56, "Vzz_axis": "along a (along its bonds to P and S)", "isotope": "139La", "quadrupole_coupling_size_MHz": 16.0, "highest_NQR_line_MHz": 3.32}, "La2": {"Vzz_1e21_V_per_m2": 1.6, "asymmetry": 0.12, "Vzz_axis": "at 51° to its shortest bond (to S)", "isotope": "139La", "quadrupole_coupling_size_MHz": 7.98, "highest_NQR_line_MHz": 1.71}, "La3": {"Vzz_1e21_V_per_m2": -3.05, "asymmetry": 0.35, "Vzz_axis": "along its bonds to Ge and S", "isotope": "139La", "quadrupole_coupling_size_MHz": 15.2, "highest_NQR_line_MHz": 3.22}, "Ge": {"Vzz_1e21_V_per_m2": null}, "P": {"Vzz_1e21_V_per_m2": 0.77, "asymmetry": 0.6}, "S1": {"Vzz_1e21_V_per_m2": -1.34, "asymmetry": 0.11, "isotope": "33S", "quadrupole_coupling_size_MHz": 2.25, "highest_NQR_line_MHz": 1.13}, "S2": {"Vzz_1e21_V_per_m2": -1.19, "asymmetry": 0.04, "isotope": "33S", "quadrupole_coupling_size_MHz": 2.0, "highest_NQR_line_MHz": 1.0}}}, "structure": {"cell": {"a": 18.607, "b": 4.292, "c": 8.521, "beta": 102.71}, "sites": [["La", "4i", 0.1654, 0, 0.0826], ["La", "4i", 0.1665, 0, 0.5828], ["La", "4i", 0.4993, 0, 0.754], ["Ge", "4i", 0.3345, 0, 0.6694], ["P", "2a", 0, 0, 0], ["S", "2c", 0, 0, 0.5], ["S", "4i", 0.3341, 0, 0.1664]], "relaxed_in": "r²SCAN+rVV10", "starting_structure": "a calculated one from the Alexandria database"}, "ground_state": {"method": "r²SCAN+rVV10", "program": "dft", "energy_above_hull_meV_per_atom": 17, "magnetic_order": "none"}, "notes_on_the_results": {"notes": ["In 10²¹ V/m², Vzz comes out as +0.69 (asymmetry 0.40) at Ge. That isn't given as a value, since it changes much with the k-points.", "At La2, a coarser mesh of k-points changes the gradient by 6%.", "At La3, a coarser mesh of k-points changes the gradient by 6%.", "At P, S1 and S2, a coarser mesh of k-points may change the gradient by up to a quarter, or by 0.04 × 10²¹ V/m² where it is small."]}, "run_times": {"this_property": ["r²SCAN+rVV10 single point with electric field gradients, 2 runs (12 atoms): 20 s (288 k-points) and 26 s (648 k-points) on 16 vCPUs (AMD EPYC)."]}}